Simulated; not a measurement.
{"formula": "Ca2Pt4CuGa3", "space_group": "P-4m2", "property": "optical response and colour of a metal", "method": {"name": "r²SCAN", "program": "dft", "known_error": "In our tests on 21 metals, its reflectance near 633 nm missed the measured one by 4 percentage points in the median, but by 19 to 28 in copper, TiN and AuAl₂, and in an earlier test by 38 in VN."}, "notes": ["The spectrum is that of independent particles, without local fields or spin–orbit coupling. The free electrons' damping isn't calculated, but taken as 0.1 eV. The transitions between bands are smeared by 0.1 eV, and their lifetimes, which would smooth peaks and dips, are left out.", "A reflectance is a flat surface's at normal incidence, and the colour is that of its mirror reflection in daylight. They and ε are means over polarisations. The film is free-standing and has that mean ε, and the sunlight is AM1.5G. The sphere is far smaller than the wavelength, and a value for a range is a mean over photon energy.", "The lowest plasmon is taken as the first energy at which ε₁ rises through zero with an ε₂ under 2, or under 5 if that zero is sharp. The strongest peak of energy loss can lie far higher. Over 8 eV ε₁ often grazes zero, so the plasmon can be many eV wide, and another zero could have counted. Its energy hasn't been tested against measurement."], "values": {"unscreened_plasma_energy_of_free_electrons_eV": 4.29, "least_unscreened_plasma_energy_over_polarisations_eV": 4.21, "polarisation_of_plasmon_and_onset": "none, as they are those of the mean ε", "lowest_plasmon_eV": 13.4, "interband_onset_eV": null, "reflectance_percent": {"450 nm": 52, "550 nm": 62, "633 nm": 62, "650 nm": 63}, "permittivity_at_633_nm": {"ε1": -7.6, "ε2": 17}, "interband_ε2": {"0.5 eV": 95, "0.75 eV": 52, "1 eV": 37, "1.25 eV": 31, "1.5 eV": 26, "2 eV": 17, "3 eV": 8.9, "5 eV": 5.7}, "plasmonic_quality_−ε1/ε2_at_633_nm": 0.44, "colour_CIELAB": {"L*": 82, "a*": -2, "b*": 8, "C*": 8}, "sunlight_absorbed_by_an_opaque_piece_percent": 36, "daylight_through_a_10_nm_film_percent": 28, "width_of_hyperbolic_range_eV": 0.0, "absorption_of_a_small_sphere_in_water_um2_per_um3": {"400 to 700 nm": 22, "700 to 1350 nm": 4.8}, "mean_interband_ε2_from_800_to_2500_nm": 44}, "structure": {"cell": {"a": 4.099, "c": 10.839}, "sites": [["Ca", "2g", 0, 0.5, 0.2574], ["Pt", "1a", 0, 0, 0], ["Pt", "1b", 0.5, 0.5, 0], ["Pt", "2g", 0, 0.5, 0.639], ["Cu", "1c", 0.5, 0.5, 0.5], ["Ga", "1d", 0, 0, 0.5], ["Ga", "2g", 0, 0.5, 0.8654]], "relaxed_in": "r²SCAN", "starting_structure": "a calculated one from the Alexandria database"}, "ground_state": {"method": "r²SCAN", "program": "dft", "energy_above_hull_meV_per_atom": 15, "magnetic_order": "none"}, "notes_on_the_results": {"notes": ["The free electrons' plasma energy is 4.29 eV (4.3 across c and 4.2 along c). The mean ε₁ first rises through zero at 7.50 eV, but with an ε₂ of 3.1 that is too damped to count as a plasmon. With such a loss a zero counts only if its width is under a fifth of its energy, and this one's width is 4.13 eV. The lowest zero that is sharp, or has little loss, is the plasmon at 13.40 eV.", "Up to 8 eV, the mean ε₂ of the transitions between bands has a local peak of 103 at 0.4 eV. It is already over 1 at 0.3 eV, the lowest energy that is looked at, so no onset is given. A clear window, in which it stays under 1 just above the plasmon, is looked for only where the plasmon lies under 5 eV.", "At 633 nm, depending on the polarisation, it reflects 60% across c and 68% along c, a contrast of 8 points.", "The absorption of a small sphere of it in water has no strong, clear peak between 0.5 and 5 eV, but rises to 72 μm² per μm³ by 5 eV. The sphere's plasmon needs ε₁ near −3.5 and a small ε₂.", "From 4.24 eV to 5.08 eV, ε₁ is negative for one polarisation and positive for another, and that is the widest of several such stretches. But to count as hyperbolic it has to be larger in size than ε₂ in both, and no such range is 0.05 eV wide. Within that stretch it comes nearest at 4.80 eV, where ε is −1.1 + 5.2i across c and 0.73 + 6.6i along c."]}, "run_times": {"this_property": ["r²SCAN single point with independent-particle optics (10 atoms, 324 k-points, 162-point k-mesh for the optics, 163 bands, k·p interpolation between the k-points): 2.4 min on 4 vCPUs (AMD EPYC)."]}}